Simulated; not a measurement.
{"step": "CH3OH* → CH3* + OH*", "covered_by": "CO*, 10 in the cell, or 9.0 a nm²", "face": "Mo(321)", "about": "Part of a network of reactions for the thermal atomic layer deposition of Mo on itself. The slab was cut from the crystal at rev-vdW-DF2's lattice (a = 3.149 Å), and is 8.2 Å thick, with its lowest 45% of atoms held. It has narrow (110) terraces, between close-packed steps. In rev-vdW-DF2's tests of this slab with Cl, CO and an adatom, a finer k-mesh than the energies' moved an energy of adsorption by up to 0.02 eV (0.9%), a wider cell (where the site was the same) by 0.010 eV (0.5%), and more held layers by 0.007 eV (0.4%), where the percentages are of those energies' mean size.", "method": "Plane-wave PAW DFT in our DFT code. rev-vdW-DF2 made the structures and vibrations, from starts that learned potentials proposed, and r²SCAN+rVV10, optB88-vdW and RPBE are single points on those structures. optB88-vdW is close kin to rev-vdW-DF2, so their agreement shows little. RPBE has no dispersion, so it binds large fragments too weakly, to the slab and to each other. A star marks what is adsorbed. Energies are electronic, with no zero-point energy unless they say so. PET-MAD ran with D3 dispersion. The slab is Mo66, with its lowest 30 atoms held, in a cell of 1.11 nm² by 25 Å, with a dipole correction. Its k-mesh is 2×2 shifted for structures and 3×3 for energies, which are extrapolated from a Gaussian smearing of 0.2 eV. Each energy had a search for lower electronic states. rev-vdW-DF2's also tested for a magnet, and the other methods have spin only where it found one. In a bond or a structure the slab's atoms are marked (s) and the layer's (l), and z is from the slab's highest atom under the layer alone. Atoms count as bonded within 1.22 times the sum of their covalent radii plus 0.1 Å, and hollows of different stacking aren't told apart. Wavenumbers are with the slab held still, so by the reduced mass the stretch of a bond to one of its atoms is too low, by up to about half where that atom is much the lighter. The layer is held still too, so the stretch of a heavy atom's bond to one of its light atoms can be several times too low. The layer's copies are spectators, and whatever the equation names is added to them. Every structure has that same count, which stay whole on the slab but are arranged anew, and its energy is taken against the layer alone, as its own search arranged it, which needn't be the lowest way. What is added can squeeze the spectators into the rest of a small cell, which can cost more than on a wide face at this coverage. Only a metal atom that is added, bare or in a complex, may bond to spectators, and not if one of its ligands is their like. Any other bond to one counts as another species, and so as another step. Whether such a layer would form, or last at a process's temperature, isn't tested here. Each reactant and product is at its lowest found, in a cell of its own with the whole layer.", "the_layer_alone_in_rev-vdW-DF2": {"copies_by_their_bonds": {"C to 4 Mo; O to 1 Mo": 3, "C to 3 Mo; O to 2 Mo": 2, "C to 1 Mo": 2, "C to 2 Mo; O to 1 Mo": 1, "C to 3 Mo": 1, "C to 3 Mo; O to 1 Mo": 1}}, "search": "The learned potential PET-MAD began 18 scans and 40 guesses with the bonds half made, tried tops in 112 further arrangements of the spectators, and refined the lowest. DFT tried 2 of its lowest paths, and a lower one may exist. Moves between sites, of the spectators too, are taken to be faster than the step.", "known_errors": ["Against 15 barriers of small molecules on Ru, Rh, Ir and NiAl, derived from measurements (three are those of functionals that match molecular beams, one of them RPBE), the mean absolute error was 0.41 eV (46% of the mean size) in rev-vdW-DF2, 0.50 (55%) in r²SCAN+rVV10, 0.35 (39%) in optB88-vdW and 0.16 (18%) in RPBE. On average rev-vdW-DF2 put the 7 from the gas 0.56 eV (77%) too low, the 5 splittings on the surface 0.29 eV (31%) too low and the 3 recombinations 0.28 eV (22%) too high. In rev-vdW-DF2, 29 differences between them of over 0.2 eV (0.87 on average) were 58% off, and 86% had the right sign. So rev-vdW-DF2 missed our pass mark (0.2 eV and 25%, with differences under 50% off and 85% right in sign). RPBE met it. Trends between faces are barely tested. No measured case had a halogen, a precursor or a large ligand, or was on Mo or a silicide.", "That check is of clean faces. Among spectators only two values were checked, water's binding among O on Ru and CO's barrier to burning among O on Rh (with 0.44 of a layer, against the measured 0.5), and the mean absolute error was 0.18 eV (20% of the mean size) in rev-vdW-DF2, 0.33 (37%) in r²SCAN+rVV10, 0.18 (21%) in optB88-vdW and 0.27 (30%) in RPBE. These are too few for a pass.", "A lower arrangement may exist. A fragment that is no step's reactant has seldom had such a start.", "Of 161 random states and tops on covered faces, a search twice as long from another seed found one lower by over 0.1 eV for 29 (18%), by 1.12 eV at most, and only a higher one for 25. It found one for 1 of the 2 that had none.", "In 14 random cases with no spin in the narrower cells, VASP's r²SCAN+rVV10 gave the saddles' heights over their two ends within 0.008 eV of this program's on average (1.0% of their mean size), and 0.04 eV at worst."], "outcome": "The top is a saddle that was converged on DFT's forces, with a negative curvature along its mode. DFT relaxations from its two sides gave the structures before and after it. Those could stop at 0.05 eV/Å, so either may be a shelf and no true minimum.", "top_above_the_reactants_eV": {"covered": {"rev-vdW-DF2": 1.53, "r²SCAN+rVV10": 1.47, "optB88-vdW": 1.51, "RPBE": 1.52, "range": "0.06 eV, 4% of their mean size (0.06 eV without RPBE)"}, "clean": {"rev-vdW-DF2": 0.79, "r²SCAN+rVV10": 0.77, "optB88-vdW": 0.72, "RPBE": 0.74}}, "top_above_the_free_molecule_eV": {"covered": {"r²SCAN+rVV10": 0.3, "optB88-vdW": 0.28, "RPBE": 1.26, "signs": "agree"}, "clean": {"rev-vdW-DF2": -0.25, "r²SCAN+rVV10": -0.43, "optB88-vdW": -0.32, "RPBE": 0.29}}, "top_above_the_products_eV": {"covered": {"rev-vdW-DF2": 2.66, "r²SCAN+rVV10": 2.63, "optB88-vdW": 2.47, "RPBE": 1.99, "range": "0.67 eV, 27% of their mean size (0.19 eV without RPBE)"}, "clean": {"rev-vdW-DF2": 3.09, "r²SCAN+rVV10": 3.31, "optB88-vdW": 3.03, "RPBE": 3.0}}, "reaction_energy_eV": {"covered": {"rev-vdW-DF2": -1.13, "r²SCAN+rVV10": -1.16, "optB88-vdW": -0.96, "RPBE": -0.46, "range": "0.70 eV, 75% of their mean size (0.20 eV without RPBE)", "signs": "agree"}, "clean": {"rev-vdW-DF2": -2.3, "r²SCAN+rVV10": -2.55, "optB88-vdW": -2.31, "RPBE": -2.26}}, "rates": {"about": "By transition-state theory, at kT/h over the highest in free energy of the top and the two sides, with no tunnelling, diffusion or count of equivalent paths. Where two fragments meet, a constant is per site, and is to be multiplied by both coverages. The adsorbate's atoms vibrate harmonically on a rigid slab, with imaginary modes and those under 50 cm⁻¹ raised to that, which understates the entropy of what is loosely bound. They leave out the layer's own vibrations and the entropy of its arrangements.", "°C": [200, 300, 400], "forward": {"rev-vdW-DF2_zero_point_change_to_the_top_eV": -0.15, "rev-vdW-DF2_prefactor_over_the_top_at_300_°C_per_s": "3.1e+13", "log10_rate_constant_per_s": {"rev-vdW-DF2": [-1.3, 1.4, 3.3], "r²SCAN+rVV10": [-0.7, 1.9, 3.8], "optB88-vdW": [-1.1, 1.6, 3.5], "RPBE": [-1.2, 1.4, 3.3], "range": [0.6, 0.5, 0.5], "range_without_RPBE": [0.6, 0.5, 0.5]}}, "backward": {"rev-vdW-DF2_zero_point_change_to_the_top_eV": -0.01, "rev-vdW-DF2_prefactor_over_the_top_at_300_°C_per_s": "1.8e+14", "log10_rate_constant_per_s": {"rev-vdW-DF2": [-14.1, -9.0, -5.5], "r²SCAN+rVV10": [-13.7, -8.7, -5.2], "optB88-vdW": [-12.0, -7.3, -4.1], "RPBE": [-6.9, -3.1, -0.4], "range": [7.2, 5.9, 5.1], "range_without_RPBE": [2.1, 1.7, 1.4]}}, "from_the_gas": {"about": "Of an ideal gas that is trapped at every collision, and then either leaves or takes this step, on 15 sites a nm². It assumes a free way to where the path begins, which may be a ready hole in the layer, so the real chance may be orders of magnitude lower.", "collisions_per_site_and_s_at_10_Pa": [14000.0, 13000.0, 12000.0], "log10_chance_per_collision_if_the_way_in_is_free": {"rev-vdW-DF2": [-6.4, -5.7, -5.2], "r²SCAN+rVV10": [-5.9, -5.3, -4.8], "optB88-vdW": [-5.7, -5.2, -4.7], "RPBE": [-16.1, -13.8, -12.0], "range": [10.4, 8.6, 7.3], "range_without_RPBE": [0.7, 0.5, 0.5]}}}, "in_rev-vdW-DF2": {"apart": {"CH3OH*": "O to 1 Mo", "CH3*": "C to 3 Mo", "OH*": "O to 3 Mo"}, "along_the_path": {"before": {"eV_against_the_top_on_the_structures_mesh": -1.37, "parting_C1–O5_Å": 1.46, "bonded": "O to 1 Mo"}, "top": {"eV_against_the_top_on_the_structures_mesh": 0.0, "parting_C1–O5_Å": 2.18, "bonded": "O to 2 Mo"}, "after": {"eV_against_the_top_on_the_structures_mesh": -0.44, "parting_C1–O5_Å": 2.82, "bonded": "O to 2 Mo"}}, "at_the_top": {"bonds_to_the_slab_Å": {"O5–Mo(s)": [2.05, 2.3]}, "own_bonds_Å": {"C1–H2": 1.09, "C1–H3": 1.09, "C1–H4": 1.09, "O5–H6": 0.99}, "bader_charge_e": -0.21, "bader_charges_e": {"C1": 0.02, "H2": 0.08, "H3": 0.07, "H4": 0.1, "O5": -1.07, "H6": 0.59}, "work_function_eV": {"the_layer_alone": 5.98, "with_it": 5.26}, "moment_of_the_cell_μB": 0.59, "wavenumbers_cm-1": "371i 51 104 129 207 243 413 552 563 629 877 920 1364 1371 3028 3199 3219 3451", "to_the_nearest_spectators_Å": ["H6–O(l) 1.93", "H4–O(l) 2.60", "O5–C(l) 2.78"], "structure_Å": "C1 0.00 0.00 3.39; H2 -0.76 0.58 3.91; H3 1.03 0.36 3.39; H4 -0.19 -1.05 3.18; O5 -0.50 0.78 1.42; H6 0.01 1.60 1.64; Mo(s) 0.02 -0.20 -0.31; Mo(s) -1.93 1.82 -0.05; O(l) -0.75 3.27 1.04; O(l) 1.12 -2.81 1.79; C(l) -2.66 -0.94 1.14"}}, "doubts": ["Some of these results are doubtful; see the notes after them."], "notes_on_the_results": {"doubts": ["Past the top one product has yet to bond to the surface. DFT didn't follow the rest of the way, so the barrier may be too low."]}, "run_times": ["a search for a fragment's layers with the learned potential PET-MAD (110 atoms): 4,876 s on 16 vCPUs (AMD EPYC).", "anneals by molecular dynamics, and relaxations with a learned potential, and not DFT (86 atoms): 76 s on one shared H100.", "relaxations with a learned potential, and not DFT (86 atoms): 1 s on one shared H100.", "rev-vdW-DF2 relaxation of a slab in our DFT code, 5 runs (86 atoms): 159 to 327 s each on 16 vCPUs (AMD EPYC, Intel Xeon).", "rev-vdW-DF2 single point on a slab in our DFT code, with a search for lower electronic states, 4 runs (86 to 92 atoms): 34 to 1,629 s each on 16 vCPUs (AMD EPYC, Intel Xeon).", "a search for a fragment's poses with the learned potential PET-MAD (72 atoms): 202 s on 16 vCPUs (Intel Xeon).", "a search for a step's saddles with the learned potential PET-MAD, 2 runs (72 to 92 atoms): 1,015 to 2,176 s each on 16 vCPUs (AMD EPYC).", "a search for a fragment's poses among spectators with the learned potential PET-MAD (92 atoms): 814 s on 16 vCPUs (AMD EPYC).", "rev-vdW-DF2 search for a saddle and its ends in our DFT code, with the learned potential PET-MAD choosing the steps, 2 runs (92 atoms): 1,240 to 9,309 s each on 16 vCPUs (AMD EPYC, Intel Xeon).", "r²SCAN+rVV10 single point on a slab in our DFT code, with a search for lower electronic states, 3 runs (86 to 92 atoms): 206 to 4,489 s each on 16 vCPUs (AMD EPYC).", "optB88-vdW single point on a slab in our DFT code, with a search for lower electronic states, 3 runs (86 to 92 atoms): 91 to 972 s each on 16 vCPUs (AMD EPYC, Intel Xeon).", "RPBE single point on a slab in our DFT code, with a search for lower electronic states, 3 runs (86 to 92 atoms): 72 to 274 s each on 16 vCPUs (AMD EPYC).", "rev-vdW-DF2 force constants of an adsorbate by finite differences in our DFT code, 2 runs (92 atoms): 1,413 to 1,553 s each on 16 vCPUs (Intel Xeon)."]}